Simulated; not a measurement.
{"formula": "Ca6Pd5", "space_group": "Immm", "property": "Bader charges", "method": {"name": "r²SCAN, with Bader's analysis of the density", "program": "our DFT code", "known_error": "In our tests on over 100 crystals, our DFT code's and VASP's mean charges of an element differed by 0.01 e in the median, and by about 0.3 e at most, in perchlorates, where our DFT code's match a calculation with all the electrons."}, "notes": ["Sites are numbered by element in the order of the structure's list, and are given only where an element's atoms differ by 0.05 e or more.", "A Bader charge is not an oxidation state: in a salt it's usually smaller, and in an alloy it also counts how the atoms share the space.", "Our own script averages the atoms' charges, and gives any maximum of the density on a bond between two like atoms of a non-metal or metalloid to those atoms.", "Electrons between the atoms, as in an electride, count as an atom's unless the density has a maximum there."], "values": {"mean_charges_e": {"Ca": 1.31, "Pd": -1.57}, "charges_of_unlike_sites_e": {"Pd1": -1.71, "Pd2": -1.36, "Pd3": -1.72}, "mean_basin_volumes_Å3": {"Ca": 14.8, "Pd": 34.1}}, "structure": {"cell": {"a": 4.956, "b": 7.033, "c": 14.875}, "sites": [["Ca", "4g", 0, 0.2486, 0], ["Ca", "8l", 0, 0.2505, 0.3322], ["Pd", "2b", 0, 0.5, 0.5], ["Pd", "4i", 0, 0, 0.1654], ["Pd", "4j", 0.5, 0, 0.3305]], "relaxed_in": "r²SCAN", "starting_structure": "a calculated one from the Alexandria database"}, "ground_state": {"method": "r²SCAN", "program": "our DFT code", "energy_above_hull_meV_per_atom": 28, "magnetic_order": "none"}, "run_times": {"this_property": ["Our DFT code, r²SCAN single point with Bader charges (11 atoms, 360 k-points): 45 s on 4 vCPUs (AMD EPYC)."]}}